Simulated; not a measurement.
{"formula": "Cs3Cm(PO4)2", "space_group": "P-3m1", "property": "band gap", "method": {"name": "HSE06, without phonons or spin–orbit coupling, but for the values that name the coupling", "program": "dft", "known_error": "We have no test on such magnets, and in our tests on four magnetic dioxides of actinides HSE06 missed the measured gap by 0.3 eV on average."}, "notes": ["Whether the gap is direct is judged in the zone of the magnetic cell, which is twice as large as the crystal's primitive cell and folds its bands.", "That is with the moments along c, and is only an estimate, since a magnet's band edges may be other states in the two methods.", "The remaining notes are on the crystal's structure and ground state.", "Nearly all the compounds of Cm from which the hull is built are copies of like elements' compounds, so a missing competing phase is likelier than usual.", "r²SCAN can choose the wrong magnetic order, or give one to a crystal that really has none."], "caution": "The crystal's structure or ground state is in some doubt; see the notes after the results.", "structure": {"cell": {"a": 5.875, "c": 8.607}, "sites": [["Cs", "1a", 0, 0, 0], ["Cs", "2d", "1/3", "2/3", 0.2323], ["Cm", "1b", 0, 0, 0.5], ["P", "2d", "1/3", "2/3", 0.7159], ["O", "2d", "1/3", "2/3", 0.8929], ["O", "6i", 0.1896, 0.8104, 0.6546]], "relaxed_in": "r²SCAN", "starting_structure": "a guess, made by putting other elements into another crystal's structure, with its cell estimated from like compounds, by learned potentials and a fit to DFT's volumes"}, "values": {"band_gap_eV": 6.12, "gap_type": "indirect", "least_direct_gap_eV": 6.32, "band_gap_with_spin_orbit_eV": 5.6}, "ground_state": {"method": "r²SCAN", "program": "dft", "energy_above_hull_meV_per_atom": 0, "band_gap_eV": 4.25, "band_gap_with_spin_orbit_eV": 3.73, "magnetic_order": "antiferromagnetic", "kind_of_order_is_decided_in_this_method": false}, "notes_on_the_results": {"notes": ["The gap with spin–orbit coupling is HSE06's, less the 0.52 eV that the coupling takes from the gap in r²SCAN on this structure.", "The remaining notes are on the crystal's structure and ground state.", "The magnetic order is undecided, since the lowest states are too close to rank with confidence.", "The gap depends on the order: in r²SCAN and on the same k-points, another state, with a net moment of 7.0 μB per formula unit, has a gap that is 0.08 eV narrower."]}, "run_times": {"this_property": ["HSE06 single point with band energies (28 atoms, 16 k-points, bands at 5 k-points, spin-polarised): 12 min on 16 vCPUs (Intel Xeon)."]}}